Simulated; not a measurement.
{"formula": "Ir2TiSi", "space_group": "Cmcm", "property": "orbital make-up of the electronic states", "method": {"name": "r²SCAN, with Löwdin's projections of the states", "program": "our DFT code", "known_error": "In our tests on 61 crystals, our DFT code and VASP agreed within 0.05 eV on a centre and 1 point on a share nine times in ten, but another choice of orbitals often changes a share by 10 to 60% of itself, and typically moves a centre by 0.1 eV, or by 0.3 for an early metal's d and 0.7 for a metal's p."}, "notes": ["Our DFT code projects the states on free atoms' orbitals, made orthogonal by Löwdin's method, and our own script averages over energy, so counts and shares are approximate.", "A shell's centre is the mean energy of the middle 80% of its filled states, over all its element's atoms, and its marks are the means around their 10% and 90% points. Its count includes its share of the bonds, so a formally empty shell has one too.", "Energies are from the Fermi level, and states are counted down to −12 eV, or −17 for Ti 3d and Si 3p. A shell may have gaps between its marks, so its centre is a mean and needn't be a level. Weight in a distant band can pull a mark far out, and the centre too.", "Densities of states are of both spins, and are converged to about 5%, except beside narrow peaks and in dips. Those at the Fermi level are averaged over about 0.1 eV, so beside a steep edge they take in its tail.", "The rest of the states lies in shells that aren't named, such as most elements' outer s, or in no orbital, as between the atoms. Most metals' empty p shells aren't projected on, so their neighbours' counts and shares take in part of that weight.", "These states are calculated without spin–orbit coupling, which would split Ir 5d."], "caution": "The crystal's structure or ground state is in some doubt; see the notes after the results.", "values": {"filled_shells": {"Ir 5d": {"electrons_per_atom": 8.0, "centre_eV": -3.92, "lower_mark_eV": -6.4, "upper_mark_eV": -1.6}, "Ti 3d": {"electrons_per_atom": 2.8, "centre_eV": -3.0, "lower_mark_eV": -5.9, "upper_mark_eV": -0.6}, "Si 3p": {"electrons_per_atom": 2.9, "centre_eV": -5.47, "lower_mark_eV": -8.5, "upper_mark_eV": -1.8}}, "states_at_the_fermi_level_per_eV_per_atom": 0.33, "mean_states_per_eV_per_atom_in_ranges_from_the_fermi_level": {"−1.5 to 0 eV": 0.44, "−0.3 to 0 eV": 0.33, "0 to 0.3 eV": 0.43, "0 to 1.5 eV": 0.88}, "shares_at_the_fermi_level_percent": {"Ir 5d": 47, "Ti 3d": 41, "Si 3p": 5, "the rest": 7}, "states_at_the_fermi_level_per_eV_per_atom_of_its_element": {"Ir 5d": 0.31, "Ti 3d": 0.54, "Si 3p": 0.071}}, "structure": {"cell": {"a": 2.935, "b": 10.921, "c": 7.072}, "sites": [["Ir", "8f", 0, 0.129, 0.042], ["Ti", "4c", 0, 0.4737, 0.25], ["Si", "4c", 0, 0.7498, 0.25]], "relaxed_in": "r²SCAN", "starting_structure": "a calculated one from the Alexandria database"}, "ground_state": {"method": "r²SCAN", "program": "our DFT code", "energy_above_hull_meV_per_atom": 65, "magnetic_order": "antiferromagnetic", "kind_of_order_is_decided_in_this_method": false}, "notes_on_the_results": {"notes": ["Within 1.5 eV of the Fermi level the density of states, per eV and atom and averaged over about 0.1 eV, is highest (1.17) at +0.90 eV. Within 1.5 eV of the Fermi level it is lowest (0.23) at −0.55 eV.", "The remaining notes are on the crystal's structure and ground state.", "The magnetic order is undecided, since the lowest states are too close to rank with confidence. DFT often gives a metal weak moments that the real one lacks, so this one's may not be real."]}, "run_times": {"this_property": ["Our DFT code, r²SCAN single point with density of states (16 atoms, 240 k-points, 1,320-point k-mesh for the density of states, spin-polarised): 62 s on 16 vCPUs (AMD EPYC)."]}}